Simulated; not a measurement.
{"formula": "CaIn2O4", "space_group": "Fd-3m", "property": "point defect", "of": {"defect": "In vacancy"}, "method": {"name": "HSE06 supercell at one k-point, with the atoms held where r²SCAN left them after a search in PBEsol, and corrected for its size", "program": "VASP 6.6.1, with our DFT code for the band gap and the permittivities, and pydefect 0.10.1 for the correction", "known_error": "This sort of defect wasn't checked systematically, but donors' levels deeper than 0.1 eV were 0.3 eV from measured ones on average, and anion vacancies' 0.5 eV; it binds localised holes less deeply than our study in r²SCAN, by up to 2 eV in the widest gaps."}, "notes": ["VASP then ran HSE06 on six of the defect's structures and on the perfect cell, with the atoms held. Those are the states that were stable in r²SCAN or might become so, and the hybrid hasn't tested any other charge. The valence-band top is the perfect cell's highest level, moved by r²SCAN's step from its k-point to the true top, and the gap of 3.6 eV is HSE06's by our DFT code.", "The remaining notes are on the crystal's structure and ground state.", "The gap in r²SCAN is typically 20 to 30% too narrow, by our tests."], "caution": "Some of these results are doubtful; see the notes after them.", "values": {"stable_charges": null, "transition_levels": null}, "structure": {"origin_choice": 2, "cell": {"a": 9.28}, "sites": [["Ca", "8a", 0.125, 0.125, 0.125], ["In", "16d", 0.5, 0.5, 0.5], ["O", "32e", 0.264, 0.264, 0.264]], "relaxed_in": "r²SCAN", "starting_structure": "a calculated one from the Materials Project"}, "ground_state": {"method": "r²SCAN", "program": "our DFT code", "energy_above_hull_meV_per_atom": 16, "magnetic_order": "none"}, "notes_on_the_results": {"notes": ["Charges from +3 to −3 were calculated, in a supercell of 84 atoms whose images lie 11.4 Å apart. There, at one mean-value k-point, away from Γ, VASP relaxed 46 defect structures with PBEsol, and then, with r²SCAN, the best at each charge that the defect held. A relaxation stops, often at its first step in the second functional, once it is predicted to gain under 4 meV more in the first or 8 meV in the second, and that gain is counted. One that runs out of steps may have up to 50 meV left. The size correction (after Kumagai and Oba) uses a static permittivity of 9.3.", "Its levels in HSE06 aren't settled, since not every run finished soundly.", "Counting from the valence-band top, the study from r²SCAN's energies, in the same gap, has (+2/+1) at 0.35 eV; (+1/0) at 1.16 eV; (0/−2) unsettled at 1.45 eV; (−2/−3) at 2.33 eV. That study's energy at a charge of −2 isn't plain r²SCAN's, whose self-interaction tends to spread a carrier. The trapped hole's energy is taken from its orbital, as calculated in the same structure without that carrier. Not all of that study's levels are settled.", "These further numbers aren't settled. By HSE06's own states, at +2, +1, 0, −2 and −3, (+2/+1) lies 0.18 eV above the valence-band top, (+1/0) lies 1.20 eV above the valence-band top, (0/−2) lies 1.74 eV below the conduction-band bottom and (−2/−3) lies 1.67 eV below the conduction-band bottom.", "The remaining notes are on the crystal's structure and ground state.", "The crystal lies 16 meV per atom above another structure of this formula, one built by analogy with a form of SrIn₂O₄, in space group Pnma."]}, "run_times": {"this_property": ["Our DFT code, r²SCAN single point (14 atoms, 4×4×4 k-mesh): 6 s on 4 vCPUs (Intel Xeon).", "Our DFT code, HSE06 single point with band energies (14 atoms, 4×4×4 k-mesh, bands at 1 k-point): 21 s on 16 vCPUs (Intel Xeon).", "Our DFT code, r²SCAN single point with band energies (14 atoms, 5×5×5 k-mesh, bands at 4 k-points): 4 s on 4 vCPUs (Intel Xeon 6975P-C).", "Our DFT code, r²SCAN DFPT Γ-point phonons, permittivity and Born charges with their ground state (14 atoms, 4×4×4 k-mesh, further k-points of its own for the field's response): 55 s on 4 vCPUs (Intel Xeon 6975P-C).", "pydefect, finite-size charge corrections, 60 runs: 2 to 3 s each on 4 vCPUs, summing to 2.2 min.", "Its runs, timed or not, include those on the perfect crystal, and the semilocal search for the defect's structures."]}}